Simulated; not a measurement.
{"material": "Tm on CdSe(10-10)", "family": "semiconductors under one contact", "design": {"semiconductor": "CdSe", "face": "(10-10)", "contact": "Tm"}, "name": "Tm on CdSe(10-10)", "semiconductor": "CdSe", "semiconductor_face": "(10-10)", "contact": "Tm", "contact_structure": "hcp", "contact_space_group": "P6_3/mmc", "spin": "none, so any magnetic order is left out", "terminating_element": null, "segregated_element": null, "method": "Periodic cells of alternating semiconductor and contact, each with two interfaces and its own orientation of the contact, which takes the strain. The learned potential PET-MAD chose each cell's endings and arrangement. Our DFT code then relaxed all but the semiconductor's middle in r²SCAN (PAW, 480 eV). A barrier joins r²SCAN's Fermi level to the bulk's HSE06 band edges through the electrostatic potential in that middle, with spin–orbit coupling in the valence edge. It and the interface energy are means of the cell's two interfaces. The interface energy is against the bulk semiconductor and the strained contact, whose strain energy is the learned potential's, at the chemical potentials given, which are in the middle of any range that is left free, and against the pure element for any added atoms. That with no reservoir has each cell at the potentials that favour it least, of those that the two crystals allow. A relaxation has settled once its forces are under 0.12 eV/Å and the next step promises under 0.03 eV, or once they are under 0.35 eV/Å and two steps have gained under 0.03 eV.", "check_against_measurements": {"summary": "The calculated electron barriers were compared with 84 published values, for cleanly laid metals and a few silicides on 16 semiconductors, and their difference between two semiconductors under one contact was 0.42 eV off (root mean square), or 0.38 eV without two partly finished cases. Diamond, SiC, GaN and ZnO were then set aside, as their barriers had been 0.6 to 1.2 eV off in separate checks of changing the contact, and on the other eleven it was 0.30 eV off, against 0.58 eV for predicting none, with barriers that were 0.16 eV too low on average, and nearly 0.4 eV on ZnS, ZnTe and CdTe. The difference between two contacts on one III–V crystal was worse than predicting none, and so was that between two nitrides or other such compounds on Si or Ge. On Ge, counting a later comparison, six of the seven contacts that were calculated under 0.35 eV measure 0.49 to 0.60. The ordered alloys, InAs, GaSb, AlSb, AlP, BP, BAs, BeTe, CdSe, the polar faces of CdS, compound contacts on any of these but Si and Ge, hole barriers, interface energies and the effect of changing the face are unchecked.", "properties": {"electron barrier": {"bar": "missed, with an error in a change of 0.42 eV, against a bar of 0.40 and 1.50 for predicting no change, once two partly finished cases are counted", "least_change_taken_as_resolved": "0.45 eV"}}, "failed": {"a barrier's change between two contacts on one III–V crystal": "an error in a change of 0.22 eV, against a bar of 0.40 and 0.17 for predicting no change", "a barrier's change between two nitrides or other such compounds on Si or Ge": "an error in a change of 0.36 eV, against a bar of 0.40 and 0.26 for predicting no change"}}, "known_limit": "Where our DFT code holds a lanthanide's 4f shell in the core, it uses pslibrary's PAW files with an added f projector. That projector was set by agreement with VASP, so a repeat in VASP isn't wholly independent.", "notes": ["the 4f electrons of Tm are held in the core, as for a trivalent atom", "every interface is clean and at 0 K; the search lets the outer 3 to 4 Å of each crystal mix, which for a reactive metal can take up most or all of the contact, as that may be only 11 Å thick", "the search is short and can miss the lowest arrangement, and the barriers have no image lowering or band bending", "the k-mesh is shifted to leave out the zone's centre, so states at a band's very edge aren't sampled; a negative barrier means that the Fermi level lies in the band, and its size is rough", "VASP supplied the band edges' small steps from the k-mesh to the true extrema, and the spin–orbit shift", "the learned potential was given Y in place of Tm"], "caution": "Some of these results are doubtful; see the notes after them.", "electron_barrier_eV": -0.55, "hole_barrier_eV": 1.97, "hse06_band_gap_eV": 1.41, "interface_energy_J_per_m2": -2.6, "interface_energy_with_no_reservoir_J_per_m2": -2.18, "values_are": "means over the cells", "cells_without_a_result": 0, "barrier_standard_error_eV": 0.12, "barrier_standard_error_is": "from the difference between a cell's two interfaces", "chemical_potentials_against_the_elements_eV": {"Cd": -0.76, "Se": -0.76, "Tm": 0.0}, "cells": [{"contact_face": "(10-11)", "contact_strains_percent": [4.2, -1.2], "area_angstrom2": 92.4, "formula": "Cd39Se45Tm36", "electron_barrier_eV": -0.56, "hole_barrier_eV": 1.98, "interface_energy_J_per_m2": -2.73, "rough_electron_barriers_at_the_semiconductors_upper_and_lower_faces_from_the_field_in_its_middle_eV": [-0.45, -0.68], "depth_of_the_deepest_atom_whose_bonding_differs_from_the_bulks_angstrom": 5.2, "k_mesh": [4, 2, 1], "largest_force_eV_per_angstrom": 0.059, "relaxation_settled": true, "thickest_mixed_layer_angstrom": 7.6, "contact_atoms": 36, "contact_atoms_over_3.6_angstrom_from_the_semiconductors": 0, "structure_from_the_learned_potential": {"lattice_angstrom": [[4.346, 7.089, 0.0], [-8.692, 7.089, 0.0], [-4.154, -0.984, 37.068]], "species": ["Cd", "Tm", "Cd", "Tm", "Tm", "Tm", "Cd", "Tm", "Se", "Tm", "Tm", "Se", "Tm", "Se", "Tm", "Cd", "Cd", "Tm", "Tm", "Se", "Se", "Tm", "Tm", "Cd", "Se", "Tm", "Se", "Tm", "Tm", "Cd", "Cd", "Se", "Se", "Cd", "Se", "Cd", "Se", "Cd", "Se", "Cd", "Se", "Cd", "Se", "Cd", "Se", "Cd", "Se", "Cd", "Se", "Cd", "Se", "Cd", "Se", "Cd", "Se", "Cd", "Se", "Cd", "Se", "Cd", "Se", "Cd", "Se", "Cd", "Se", "Cd", "Se", "Cd", "Se", "Cd", "Se", "Cd", "Se", "Cd", "Se", "Cd", "Se", "Cd", "Se", "Cd", "Se", "Cd", "Se", "Cd", "Cd", "Se", "Se", "Se", "Cd", "Se", "Se", "Tm", "Tm", "Tm", "Cd", "Se", "Se", "Tm", "Tm", "Cd", "Se", "Se", "Se", "Tm", "Tm", "Tm", "Se", "Tm", "Cd", "Tm", "Tm", "Tm", "Tm", "Tm", "Tm", "Tm", "Tm", "Tm", "Tm", "Tm"], "cartesian_positions_angstrom": [[-2.321, 4.008, -19.313], [-2.735, 8.039, -19.164], [-4.04, 10.936, -18.316], [-0.822, 2.078, -17.015], [-1.343, 5.811, -16.947], [-2.315, 9.381, -16.08], [-4.304, 7.048, -15.643], [-3.402, 12.907, -15.907], [-7.532, 8.704, -14.931], [-3.638, 4.047, -15.109], [0.828, 7.592, -14.986], [2.651, 5.407, -14.45], [0.04, 4.106, -13.907], [-2.27, 2.447, -13.108], [-4.879, 9.885, -13.692], [-2.096, 6.63, -13.814], [-1.398, 10.052, -13.212], [-0.351, 0.418, -12.823], [-5.534, 6.343, -12.8], [-3.629, 12.105, -11.961], [-6.826, 8.986, -11.57], [0.034, 7.837, -11.536], [-2.911, 4.648, -11.261], [-3.144, 8.014, -11.487], [-0.076, 4.943, -11.157], [2.631, 4.601, -10.721], [2.589, 7.408, -10.328], [-1.997, 10.692, -10.21], [-0.063, 2.452, -9.535], [-5.039, 6.514, -9.449], [-2.002, 7.612, -8.82], [-2.275, 4.061, -8.471], [2.053, 4.051, -8.039], [2.199, 6.743, -7.595], [-2.264, 11.723, -7.73], [-0.039, 10.509, -6.838], [-0.047, 7.831, -6.919], [-4.31, 10.283, -6.756], [-4.174, 7.715, -7.082], [-0.4, 3.432, -6.636], [0.134, 0.852, -7.066], [0.0, 7.088, -4.391], [0.0, 4.424, -4.391], [-4.346, 7.088, -4.391], [-4.346, 4.424, -4.391], [-4.346, 14.177, -4.391], [-4.346, 11.513, -4.391], [-2.173, 3.544, -3.136], [2.173, 7.968, -3.136], [-2.173, 10.633, -3.136], [-2.173, 7.968, -3.136], [-6.519, 10.633, -3.136], [-6.519, 7.968, -3.136], [2.173, 7.088, -0.627], [2.173, 4.424, -0.627], [-2.173, 7.088, -0.627], [-2.173, 4.424, -0.627], [-6.519, 7.088, -0.627], [-2.173, 11.513, -0.627], [0.0, 3.544, 0.627], [0.0, 0.879, 0.627], [0.0, 10.633, 0.627], [0.0, 7.968, 0.627], [-4.346, 10.633, 0.627], [-4.346, 7.968, 0.627], [-4.346, 14.177, 3.136], [-4.346, 11.513, 3.136], [0.0, 7.088, 3.136], [0.0, 4.424, 3.136], [-4.346, 7.088, 3.136], [-4.346, 4.424, 3.136], [-6.519, 10.633, 4.391], [-6.519, 7.968, 4.391], [-2.173, 3.544, 4.391], [2.173, 7.968, 4.391], [-2.173, 10.633, 4.391], [-2.173, 7.968, 4.391], [-6.346, 7.068, 6.844], [-2.079, 11.524, 6.883], [1.961, 6.982, 6.832], [1.909, 4.292, 7.008], [-2.043, 7.128, 6.888], [-2.293, 4.484, 6.893], [-4.365, 10.612, 7.712], [-0.364, 3.114, 7.95], [-0.02, 0.475, 7.975], [-4.202, 7.985, 8.19], [0.021, 8.229, 8.214], [-4.426, 3.964, 8.603], [-4.316, 11.177, 10.438], [-1.046, 2.797, 10.678], [-3.502, 8.391, 10.97], [0.586, 8.819, 10.86], [3.989, 7.05, 10.72], [-3.122, 4.998, 10.971], [1.349, 6.119, 11.132], [-6.277, 7.699, 11.169], [1.666, 3.35, 11.197], [-1.845, 11.934, 11.604], [-1.358, 6.775, 12.665], [-3.623, 9.285, 13.801], [-4.244, 13.388, 13.476], [1.93, 8.896, 14.127], [-0.745, 9.714, 13.898], [-6.028, 7.606, 14.145], [1.478, 6.118, 14.042], [1.149, 3.159, 13.9], [-1.343, 4.207, 15.137], [-3.852, 5.486, 13.673], [-3.431, 11.608, 15.463], [-2.302, 7.537, 15.889], [-0.538, 0.664, 16.003], [2.293, 3.064, 16.446], [0.755, 5.928, 17.695], [0.782, 9.166, 16.996], [-4.53, 5.172, 16.628], [-1.482, 0.788, 19.689], [-2.118, 4.617, 19.382], [-3.828, 7.857, 18.981], [3.979, 4.468, 18.911]]}, "structure_relaxed_in_r2scan": {"lattice_angstrom": [[4.346, 7.089, 0.0], [-8.692, 7.089, 0.0], [-4.128, -1.164, 36.544]], "species": ["Cd", "Tm", "Cd", "Tm", "Tm", "Tm", "Cd", "Tm", "Se", "Tm", "Tm", "Se", "Tm", "Se", "Tm", "Cd", "Cd", "Tm", "Tm", "Se", "Se", "Tm", "Tm", "Cd", "Se", "Tm", "Se", "Tm", "Tm", "Cd", "Cd", "Se", "Se", "Cd", "Se", "Cd", "Se", "Cd", "Se", "Cd", "Se", "Cd", "Se", "Cd", "Se", "Cd", "Se", "Cd", "Se", "Cd", "Se", "Cd", "Se", "Cd", "Se", "Cd", "Se", "Cd", "Se", "Cd", "Se", "Cd", "Se", "Cd", "Se", "Cd", "Se", "Cd", "Se", "Cd", "Se", "Cd", "Se", "Cd", "Se", "Cd", "Se", "Cd", "Se", "Cd", "Se", "Cd", "Se", "Cd", "Cd", "Se", "Se", "Se", "Cd", "Se", "Se", "Tm", "Tm", "Tm", "Cd", "Se", "Se", "Tm", "Tm", "Cd", "Se", "Se", "Se", "Tm", "Tm", "Tm", "Se", "Tm", "Cd", "Tm", "Tm", "Tm", "Tm", "Tm", "Tm", "Tm", "Tm", "Tm", "Tm", "Tm"], "cartesian_positions_angstrom": [[-2.531, 4.162, -19.072], [-2.789, 8.099, -18.896], [-3.974, 11.146, -18.232], [-0.85, 2.308, -16.845], [-1.384, 5.895, -16.785], [-2.346, 9.632, -16.052], [-4.209, 7.223, -15.445], [-3.431, 13.16, -15.728], [-7.547, 8.952, -14.828], [-3.583, 4.106, -15.019], [0.791, 7.642, -14.889], [2.664, 5.539, -14.299], [0.035, 4.261, -13.871], [-2.242, 2.42, -13.092], [-4.864, 9.97, -13.576], [-1.983, 6.626, -13.735], [-1.396, 10.039, -13.155], [-0.247, 0.451, -12.731], [-5.59, 6.246, -12.786], [-3.678, 12.094, -11.783], [-6.763, 8.89, -11.363], [0.018, 7.82, -11.438], [-2.942, 4.601, -11.286], [-3.163, 8.036, -11.537], [-0.098, 4.882, -11.098], [2.556, 4.578, -10.676], [2.584, 7.395, -10.321], [-1.958, 10.686, -10.204], [-0.054, 2.402, -9.496], [-4.967, 6.498, -9.555], [-2.017, 7.626, -8.858], [-2.332, 3.917, -8.568], [2.09, 4.069, -8.025], [2.25, 6.769, -7.625], [-2.256, 11.67, -7.734], [-0.061, 10.452, -6.875], [-0.037, 7.773, -6.908], [-4.284, 10.234, -6.81], [-4.197, 7.653, -7.071], [-0.395, 3.561, -6.715], [0.143, 0.909, -7.026], [0.0, 7.088, -4.391], [0.0, 4.424, -4.391], [-4.346, 7.088, -4.391], [-4.346, 4.424, -4.391], [-4.346, 14.177, -4.391], [-4.346, 11.513, -4.391], [-2.173, 3.544, -3.136], [2.173, 7.968, -3.136], [-2.173, 10.633, -3.136], [-2.173, 7.968, -3.136], [-6.519, 10.633, -3.136], [-6.519, 7.968, -3.136], [2.173, 7.088, -0.627], [2.173, 4.424, -0.627], [-2.173, 7.088, -0.627], [-2.173, 4.424, -0.627], [-6.519, 7.088, -0.627], [-2.173, 11.513, -0.627], [0.0, 3.544, 0.627], [0.0, 0.879, 0.627], [0.0, 10.633, 0.627], [0.0, 7.968, 0.627], [-4.346, 10.633, 0.627], [-4.346, 7.968, 0.627], [-4.346, 14.177, 3.136], [-4.346, 11.513, 3.136], [0.0, 7.088, 3.136], [0.0, 4.424, 3.136], [-4.346, 7.088, 3.136], [-4.346, 4.424, 3.136], [-6.519, 10.633, 4.391], [-6.519, 7.968, 4.391], [-2.173, 3.544, 4.391], [2.173, 7.968, 4.391], [-2.173, 10.633, 4.391], [-2.173, 7.968, 4.391], [-6.288, 7.094, 6.894], [-2.068, 11.535, 6.871], [2.018, 6.943, 6.86], [1.951, 4.255, 6.993], [-1.975, 7.179, 6.955], [-2.197, 4.503, 6.874], [-4.333, 10.641, 7.844], [-0.313, 3.085, 8.002], [0.01, 0.44, 7.997], [-4.144, 8.008, 8.257], [0.129, 8.222, 8.21], [-4.33, 3.937, 8.545], [-4.34, 11.258, 10.538], [-0.99, 2.799, 10.696], [-3.592, 8.51, 11.104], [0.537, 8.898, 10.88], [3.937, 7.061, 10.752], [-2.947, 5.104, 10.844], [1.27, 6.175, 11.169], [-6.37, 7.768, 11.108], [1.638, 3.409, 11.405], [-1.642, 11.952, 11.166], [-1.424, 6.863, 12.651], [-3.957, 9.324, 13.868], [-4.523, 13.525, 13.475], [1.748, 9.01, 13.977], [-0.96, 9.811, 13.75], [-6.235, 7.401, 13.975], [1.344, 6.255, 14.019], [1.108, 3.239, 14.065], [-1.512, 4.283, 15.091], [-3.943, 5.434, 13.47], [-3.536, 11.767, 15.343], [-2.428, 7.544, 15.653], [-0.543, 0.935, 15.868], [2.789, 2.572, 16.256], [0.887, 5.854, 17.47], [0.678, 9.094, 16.679], [-4.633, 5.117, 16.453], [-1.404, 0.763, 19.353], [-2.089, 4.529, 18.906], [-3.814, 7.708, 18.655], [3.892, 4.49, 18.628]]}}, {"contact_face": "(10-11)", "contact_strains_percent": [3.3, -0.4], "area_angstrom2": 92.4, "formula": "Cd38Se45Tm37", "electron_barrier_eV": -0.55, "hole_barrier_eV": 1.97, "interface_energy_J_per_m2": -2.73, "rough_electron_barriers_at_the_semiconductors_upper_and_lower_faces_from_the_field_in_its_middle_eV": [-0.88, -0.22], "depth_of_the_deepest_atom_whose_bonding_differs_from_the_bulks_angstrom": 4.8, "k_mesh": [4, 2, 1], "largest_force_eV_per_angstrom": 0.107, "relaxation_settled": true, "thickest_mixed_layer_angstrom": 6.1, "contact_atoms": 37, "contact_atoms_over_3.6_angstrom_from_the_semiconductors": 2, "structure_from_the_learned_potential": {"lattice_angstrom": [[0.0, 7.089, 0.0], [-13.038, 0.0, 0.0], [-0.875, -1.326, 36.413]], "species": ["Tm", "Tm", "Tm", "Tm", "Tm", "Tm", "Tm", "Tm", "Se", "Se", "Se", "Tm", "Tm", "Tm", "Tm", "Se", "Se", "Tm", "Tm", "Se", "Cd", "Se", "Se", "Tm", "Cd", "Cd", "Tm", "Cd", "Cd", "Cd", "Se", "Se", "Cd", "Se", "Cd", "Se", "Cd", "Se", "Cd", "Se", "Cd", "Se", "Cd", "Se", "Cd", "Se", "Cd", "Se", "Cd", "Se", "Cd", "Se", "Cd", "Se", "Cd", "Se", "Cd", "Se", "Cd", "Se", "Cd", "Se", "Cd", "Se", "Cd", "Se", "Cd", "Se", "Cd", "Se", "Cd", "Se", "Cd", "Se", "Cd", "Se", "Cd", "Se", "Cd", "Se", "Cd", "Se", "Se", "Cd", "Se", "Cd", "Se", "Cd", "Tm", "Tm", "Tm", "Cd", "Tm", "Cd", "Tm", "Cd", "Se", "Se", "Se", "Cd", "Tm", "Tm", "Tm", "Tm", "Tm", "Tm", "Tm", "Tm", "Se", "Se", "Se", "Se", "Tm", "Tm", "Tm", "Tm", "Tm", "Tm", "Tm", "Tm"], "cartesian_positions_angstrom": [[-0.327, 0.682, -16.991], [-0.377, 4.252, -16.944], [-7.002, 5.892, -16.806], [-6.786, 2.362, -16.319], [-3.598, 0.767, -16.272], [-10.296, 2.518, -16.074], [-3.882, 4.285, -16.0], [-10.274, 6.037, -15.66], [-5.614, 6.843, -14.577], [-12.038, 0.802, -14.474], [-12.043, 4.215, -14.447], [-1.189, 2.517, -13.928], [-1.138, 6.098, -13.841], [-7.747, 1.023, -13.072], [-7.006, 4.57, -13.279], [-3.292, 4.302, -13.139], [-9.467, 6.005, -12.761], [-4.418, 1.678, -12.77], [-11.343, 0.877, -11.714], [-9.096, 2.653, -11.416], [-1.863, 0.725, -11.316], [-0.13, 5.702, -11.229], [-6.021, 6.733, -11.114], [-10.719, 4.656, -10.522], [-6.13, 3.128, -10.626], [-0.31, 2.84, -10.27], [-3.654, 5.235, -10.523], [-3.68, 1.985, -9.66], [-10.769, 0.253, -8.695], [-1.898, 0.044, -8.381], [-2.19, 4.33, -8.228], [-6.55, 4.316, -8.196], [-6.555, -0.108, -8.21], [-10.868, 4.536, -7.84], [-8.675, 3.428, -6.831], [-8.671, 0.812, -6.976], [-4.436, 3.488, -6.813], [-4.329, 0.808, -6.994], [-13.018, 3.395, -6.803], [-12.912, 0.793, -6.913], [-4.346, 7.088, -4.391], [-4.346, 4.424, -4.391], [-13.038, 7.088, -4.391], [-13.038, 4.424, -4.391], [-8.692, 7.088, -4.391], [-8.692, 4.424, -4.391], [-6.519, 3.544, -3.136], [-6.519, 0.879, -3.136], [-2.173, 3.544, -3.136], [-2.173, 0.879, -3.136], [-10.865, 3.544, -3.136], [-10.865, 0.879, -3.136], [-2.173, 7.088, -0.627], [-2.173, 4.424, -0.627], [-10.865, 7.088, -0.627], [-10.865, 4.424, -0.627], [-6.519, 7.088, -0.627], [-6.519, 4.424, -0.627], [-4.346, 3.544, 0.627], [-4.346, 0.879, 0.627], [-13.038, 3.544, 0.627], [-13.038, 0.879, 0.627], [-8.692, 3.544, 0.627], [-8.692, 0.879, 0.627], [-13.038, 7.088, 3.136], [-13.038, 4.424, 3.136], [-8.692, 7.088, 3.136], [-8.692, 4.424, 3.136], [-4.346, 7.088, 3.136], [-4.346, 4.424, 3.136], [-2.173, 3.544, 4.391], [-2.173, 0.879, 4.391], [-10.865, 3.544, 4.391], [-10.865, 0.879, 4.391], [-6.519, 3.544, 4.391], [-6.519, 0.879, 4.391], [-10.986, 6.965, 6.744], [-10.658, 4.328, 7.148], [-6.734, 6.94, 6.824], [-6.552, 4.332, 6.888], [-2.047, 6.884, 6.734], [-1.749, 4.274, 6.965], [-4.338, 0.855, 7.587], [-4.188, 3.592, 7.896], [-8.867, 0.797, 8.27], [-8.455, 3.68, 8.756], [0.009, 0.125, 8.701], [-12.338, 3.19, 9.002], [-1.891, 4.808, 9.835], [-10.559, 5.996, 9.844], [-4.131, 1.268, 10.251], [-5.107, 4.624, 10.266], [-7.826, 1.248, 10.891], [-7.646, 5.104, 11.199], [-0.328, 1.195, 11.349], [-12.468, 4.457, 11.714], [-2.716, 6.562, 11.92], [-2.772, 2.968, 11.99], [-10.544, 0.922, 11.98], [-9.73, 3.73, 12.164], [-5.56, 6.529, 12.894], [-5.629, 2.925, 12.988], [-1.654, 4.72, 13.837], [-2.217, 1.156, 14.136], [-11.485, 6.269, 14.083], [-11.72, 2.752, 14.325], [-8.441, 1.151, 14.449], [-8.263, 4.656, 14.698], [-5.093, 4.711, 15.106], [-4.921, 1.15, 15.11], [-1.429, 2.947, 16.132], [-1.513, 6.405, 16.2], [-6.342, 2.853, 17.052], [-6.319, 6.487, 17.044], [-12.397, 4.65, 17.228], [-12.48, 1.072, 17.096], [-9.646, 2.785, 17.376], [-9.61, 6.48, 17.42], [-3.403, 4.668, 17.456], [-3.346, 1.17, 17.51]]}, "structure_relaxed_in_r2scan": {"lattice_angstrom": [[0.0, 7.089, 0.0], [-13.038, 0.0, 0.0], [-0.832, -1.164, 35.762]], "species": ["Tm", "Tm", "Tm", "Tm", "Tm", "Tm", "Tm", "Tm", "Se", "Se", "Se", "Tm", "Tm", "Tm", "Tm", "Se", "Se", "Tm", "Tm", "Se", "Cd", "Se", "Se", "Tm", "Cd", "Cd", "Tm", "Cd", "Cd", "Cd", "Se", "Se", "Cd", "Se", "Cd", "Se", "Cd", "Se", "Cd", "Se", "Cd", "Se", "Cd", "Se", "Cd", "Se", "Cd", "Se", "Cd", "Se", "Cd", "Se", "Cd", "Se", "Cd", "Se", "Cd", "Se", "Cd", "Se", "Cd", "Se", "Cd", "Se", "Cd", "Se", "Cd", "Se", "Cd", "Se", "Cd", "Se", "Cd", "Se", "Cd", "Se", "Cd", "Se", "Cd", "Se", "Cd", "Se", "Se", "Cd", "Se", "Cd", "Se", "Cd", "Tm", "Tm", "Tm", "Cd", "Tm", "Cd", "Tm", "Cd", "Se", "Se", "Se", "Cd", "Tm", "Tm", "Tm", "Tm", "Tm", "Tm", "Tm", "Tm", "Se", "Se", "Se", "Se", "Tm", "Tm", "Tm", "Tm", "Tm", "Tm", "Tm", "Tm"], "cartesian_positions_angstrom": [[-0.421, 0.559, -16.769], [-0.385, 4.148, -16.81], [-7.051, 5.763, -16.567], [-6.868, 2.177, -16.172], [-3.739, 0.612, -15.973], [-10.286, 2.505, -15.485], [-3.977, 4.109, -15.819], [-10.369, 5.996, -15.616], [-5.774, 6.701, -14.302], [-12.136, 0.706, -14.345], [-12.224, 4.23, -14.314], [-1.291, 2.432, -14.012], [-1.247, 6.045, -13.788], [-7.702, 0.858, -12.72], [-7.549, 4.256, -13.494], [-3.279, 4.256, -13.102], [-9.552, 6.012, -12.605], [-4.513, 1.766, -12.747], [-11.505, 0.743, -11.68], [-9.642, 2.667, -12.269], [-1.867, 0.829, -11.401], [-0.248, 5.605, -11.16], [-5.815, 6.885, -10.823], [-10.808, 4.524, -10.538], [-6.17, 3.393, -10.745], [-0.215, 2.704, -10.079], [-3.385, 5.355, -10.592], [-3.628, 2.238, -9.764], [-10.697, 0.231, -8.758], [-1.881, 0.224, -8.432], [-2.186, 4.434, -8.199], [-6.528, 4.304, -8.169], [-6.45, -0.099, -8.118], [-10.737, 4.54, -7.861], [-8.608, 3.374, -6.824], [-8.642, 0.765, -6.955], [-4.386, 3.517, -6.84], [-4.245, 0.85, -6.942], [-12.94, 3.462, -6.87], [-12.858, 0.835, -6.904], [-4.346, 7.088, -4.391], [-4.346, 4.424, -4.391], [-13.038, 7.088, -4.391], [-13.038, 4.424, -4.391], [-8.692, 7.088, -4.391], [-8.692, 4.424, -4.391], [-6.519, 3.544, -3.136], [-6.519, 0.879, -3.136], [-2.173, 3.544, -3.136], [-2.173, 0.879, -3.136], [-10.865, 3.544, -3.136], [-10.865, 0.879, -3.136], [-2.173, 7.088, -0.627], [-2.173, 4.424, -0.627], [-10.865, 7.088, -0.627], [-10.865, 4.424, -0.627], [-6.519, 7.088, -0.627], [-6.519, 4.424, -0.627], [-4.346, 3.544, 0.627], [-4.346, 0.879, 0.627], [-13.038, 3.544, 0.627], [-13.038, 0.879, 0.627], [-8.692, 3.544, 0.627], [-8.692, 0.879, 0.627], [-13.038, 7.088, 3.136], [-13.038, 4.424, 3.136], [-8.692, 7.088, 3.136], [-8.692, 4.424, 3.136], [-4.346, 7.088, 3.136], [-4.346, 4.424, 3.136], [-2.173, 3.544, 4.391], [-2.173, 0.879, 4.391], [-10.865, 3.544, 4.391], [-10.865, 0.879, 4.391], [-6.519, 3.544, 4.391], [-6.519, 0.879, 4.391], [-10.963, 6.882, 6.735], [-10.611, 4.253, 7.132], [-6.705, 6.963, 6.88], [-6.546, 4.349, 6.863], [-2.067, 6.938, 6.804], [-1.731, 4.333, 6.931], [-4.337, 0.914, 7.612], [-4.183, 3.664, 7.918], [-8.884, 0.781, 8.239], [-8.357, 3.652, 8.842], [0.064, 0.036, 8.733], [-12.44, 3.204, 8.89], [-1.865, 4.798, 9.798], [-10.525, 5.946, 9.809], [-4.226, 1.387, 10.26], [-5.1, 4.655, 10.293], [-7.846, 1.133, 10.841], [-7.642, 5.16, 11.202], [-0.293, 1.243, 11.275], [-12.388, 4.377, 11.632], [-2.652, 6.636, 11.752], [-2.756, 3.024, 11.901], [-10.544, 0.824, 11.898], [-9.658, 3.568, 12.073], [-5.578, 6.561, 12.81], [-5.828, 2.878, 12.888], [-1.54, 4.773, 13.639], [-2.289, 1.204, 13.941], [-11.478, 6.254, 13.977], [-11.705, 2.786, 14.207], [-8.496, 1.19, 14.366], [-8.293, 4.662, 14.568], [-5.156, 4.709, 14.91], [-4.907, 1.164, 14.944], [-1.446, 2.959, 15.886], [-1.56, 6.453, 15.945], [-6.355, 2.864, 16.805], [-6.361, 6.498, 16.779], [-12.43, 4.694, 16.85], [-12.485, 1.08, 16.879], [-9.751, 2.877, 17.253], [-9.683, 6.493, 17.215], [-3.424, 4.715, 17.197], [-3.357, 1.197, 17.296]]}}, {"contact_face": "(0001)", "contact_strains_percent": [5.7, -0.4], "area_angstrom2": 92.4, "formula": "Cd38Se44Tm48", "electron_barrier_eV": -0.55, "hole_barrier_eV": 1.96, "interface_energy_J_per_m2": -2.34, "rough_electron_barriers_at_the_semiconductors_upper_and_lower_faces_from_the_field_in_its_middle_eV": [-0.48, -0.61], "depth_of_the_deepest_atom_whose_bonding_differs_from_the_bulks_angstrom": 4.0, "k_mesh": [4, 2, 1], "largest_force_eV_per_angstrom": 0.043, "relaxation_settled": true, "thickest_mixed_layer_angstrom": 5.3, "contact_atoms": 48, "contact_atoms_over_3.6_angstrom_from_the_semiconductors": 19, "structure_from_the_learned_potential": {"lattice_angstrom": [[0.0, 7.089, 0.0], [-13.038, 0.0, 0.0], [-5.681, -0.184, 41.242]], "species": ["Tm", "Tm", "Tm", "Tm", "Tm", "Tm", "Tm", "Tm", "Se", "Se", "Cd", "Se", "Cd", "Tm", "Tm", "Tm", "Tm", "Tm", "Se", "Se", "Cd", "Se", "Se", "Cd", "Tm", "Cd", "Tm", "Tm", "Tm", "Cd", "Cd", "Se", "Se", "Cd", "Se", "Cd", "Se", "Cd", "Se", "Cd", "Se", "Cd", "Se", "Cd", "Se", "Cd", "Se", "Cd", "Se", "Cd", "Se", "Cd", "Se", "Cd", "Se", "Cd", "Se", "Cd", "Se", "Cd", "Se", "Cd", "Se", "Cd", "Se", "Cd", "Se", "Cd", "Se", "Cd", "Se", "Cd", "Se", "Cd", "Se", "Cd", "Se", "Cd", "Se", "Cd", "Se", "Cd", "Se", "Se", "Cd", "Se", "Cd", "Se", "Tm", "Cd", "Cd", "Cd", "Cd", "Se", "Se", "Se", "Tm", "Tm", "Tm", "Tm", "Tm", "Tm", "Se", "Se", "Se", "Se", "Tm", "Tm", "Tm", "Tm", "Tm", "Tm", "Tm", "Tm", "Tm", "Tm", "Tm", "Tm", "Tm", "Tm", "Tm", "Tm", "Tm", "Tm", "Tm", "Tm", "Tm", "Tm", "Tm", "Tm"], "cartesian_positions_angstrom": [[-3.171, 7.087, -17.015], [-13.072, 1.847, -16.915], [-9.66, 3.782, -16.918], [-6.587, 1.759, -16.849], [-9.929, 7.304, -16.742], [-6.218, 5.326, -16.568], [-3.222, 3.473, -16.577], [-12.991, 5.371, -16.607], [-8.746, 2.048, -14.851], [-10.609, 5.308, -14.734], [-4.637, 1.3, -14.603], [-1.229, 4.021, -14.27], [-1.605, 0.996, -14.281], [-11.458, 2.663, -13.78], [-3.708, 5.619, -13.643], [-8.005, 6.729, -13.622], [-6.635, 3.349, -13.403], [-12.602, 6.217, -12.956], [-4.584, 3.871, -11.529], [-10.168, 0.657, -11.984], [-5.163, 0.768, -11.801], [-12.129, 3.955, -11.354], [-8.322, 4.686, -11.636], [-2.191, 7.115, -11.383], [-1.849, 3.363, -11.314], [-12.743, 0.961, -10.318], [-9.865, 2.853, -10.198], [-4.42, 5.856, -9.37], [-8.826, 6.498, -9.524], [-6.769, 1.81, -9.658], [-2.304, 1.2, -8.693], [-2.294, 4.152, -8.459], [-10.622, 4.626, -8.114], [-11.173, 0.872, -8.05], [-6.559, 4.336, -8.279], [-8.627, 3.432, -6.739], [-8.683, 0.781, -6.935], [-4.445, 3.311, -6.788], [-4.509, 0.645, -7.111], [-13.027, 3.779, -6.936], [-13.384, 1.126, -6.729], [-4.346, 7.088, -4.391], [-4.346, 4.424, -4.391], [-13.038, 7.088, -4.391], [-13.038, 4.424, -4.391], [-8.692, 7.088, -4.391], [-8.692, 4.424, -4.391], [-6.519, 3.544, -3.136], [-6.519, 0.879, -3.136], [-2.173, 3.544, -3.136], [-2.173, 0.879, -3.136], [-10.865, 3.544, -3.136], [-10.865, 0.879, -3.136], [-2.173, 7.088, -0.627], [-2.173, 4.424, -0.627], [-10.865, 7.088, -0.627], [-10.865, 4.424, -0.627], [-6.519, 7.088, -0.627], [-6.519, 4.424, -0.627], [-4.346, 3.544, 0.627], [-4.346, 0.879, 0.627], [-13.038, 3.544, 0.627], [-13.038, 0.879, 0.627], [-8.692, 3.544, 0.627], [-8.692, 0.879, 0.627], [-13.038, 7.088, 3.136], [-13.038, 4.424, 3.136], [-8.692, 7.088, 3.136], [-8.692, 4.424, 3.136], [-4.346, 7.088, 3.136], [-4.346, 4.424, 3.136], [-2.173, 3.544, 4.391], [-2.173, 0.879, 4.391], [-10.865, 3.544, 4.391], [-10.865, 0.879, 4.391], [-6.519, 3.544, 4.391], [-6.519, 0.879, 4.391], [-10.886, 7.112, 6.817], [-11.108, 4.474, 6.903], [-6.359, 6.874, 6.775], [-6.585, 4.3, 6.992], [-1.958, 6.955, 6.811], [-2.34, 4.386, 7.089], [-4.234, 1.109, 7.689], [-0.179, 3.464, 8.236], [-8.626, 0.927, 8.065], [-8.972, 3.694, 8.002], [-12.946, 0.824, 8.249], [-6.313, 2.273, 8.971], [-3.098, 4.849, 9.888], [-3.428, 1.922, 10.253], [-10.213, 0.354, 10.387], [-1.209, 0.036, 10.56], [-7.947, 3.837, 10.781], [-12.346, 3.898, 10.851], [-5.981, 0.253, 10.976], [-1.406, 2.727, 12.434], [-3.581, 6.647, 12.504], [-10.156, 2.973, 12.453], [-8.053, 6.147, 12.533], [-5.736, 2.631, 12.521], [-12.086, 6.083, 12.656], [-1.49, 5.171, 13.873], [-5.708, 5.136, 13.858], [-12.251, 1.578, 13.882], [-8.046, 1.592, 13.892], [-10.098, 5.128, 15.788], [-3.605, 1.609, 15.808], [-0.184, 3.491, 15.833], [-3.599, 5.06, 15.854], [-6.719, -0.079, 15.849], [-6.977, 3.464, 15.864], [-10.139, 1.49, 15.885], [-0.493, -0.051, 15.893], [-2.511, 6.93, 18.693], [-2.391, 3.39, 18.652], [-12.211, 5.221, 18.68], [-8.917, 6.903, 18.672], [-12.243, 1.628, 18.742], [-9.019, 3.363, 18.685], [-5.711, 5.172, 18.713], [-5.701, 1.682, 18.685], [-0.35, 6.888, 21.686], [-0.252, 3.397, 21.569], [-10.098, 5.132, 21.592], [-6.764, 6.962, 21.543], [-10.078, 1.607, 21.566], [-6.882, 3.447, 21.669], [-3.625, 5.223, 21.578], [-3.536, 1.691, 21.557]]}, "structure_relaxed_in_r2scan": {"lattice_angstrom": [[0.0, 7.089, 0.0], [-13.038, 0.0, 0.0], [-5.632, -0.147, 40.564]], "species": ["Tm", "Tm", "Tm", "Tm", "Tm", "Tm", "Tm", "Tm", "Se", "Se", "Cd", "Se", "Cd", "Tm", "Tm", "Tm", "Tm", "Tm", "Se", "Se", "Cd", "Se", "Se", "Cd", "Tm", "Cd", "Tm", "Tm", "Tm", "Cd", "Cd", "Se", "Se", "Cd", "Se", "Cd", "Se", "Cd", "Se", "Cd", "Se", "Cd", "Se", "Cd", "Se", "Cd", "Se", "Cd", "Se", "Cd", "Se", "Cd", "Se", "Cd", "Se", "Cd", "Se", "Cd", "Se", "Cd", "Se", "Cd", "Se", "Cd", "Se", "Cd", "Se", "Cd", "Se", "Cd", "Se", "Cd", "Se", "Cd", "Se", "Cd", "Se", "Cd", "Se", "Cd", "Se", "Cd", "Se", "Se", "Cd", "Se", "Cd", "Se", "Tm", "Cd", "Cd", "Cd", "Cd", "Se", "Se", "Se", "Tm", "Tm", "Tm", "Tm", "Tm", "Tm", "Se", "Se", "Se", "Se", "Tm", "Tm", "Tm", "Tm", "Tm", "Tm", "Tm", "Tm", "Tm", "Tm", "Tm", "Tm", "Tm", "Tm", "Tm", "Tm", "Tm", "Tm", "Tm", "Tm", "Tm", "Tm", "Tm", "Tm"], "cartesian_positions_angstrom": [[-3.177, 7.031, -16.807], [-13.134, 1.839, -16.626], [-9.616, 3.869, -16.713], [-6.638, 1.861, -16.709], [-9.992, 7.385, -16.532], [-6.174, 5.4, -16.316], [-3.3, 3.438, -16.404], [-12.911, 5.356, -16.466], [-8.735, 2.096, -14.684], [-10.606, 5.36, -14.571], [-4.787, 1.23, -14.496], [-1.255, 4.004, -14.267], [-1.766, 1.072, -14.098], [-11.384, 2.703, -13.697], [-3.736, 5.622, -13.589], [-7.972, 6.775, -13.507], [-6.626, 3.435, -13.287], [-12.658, 6.288, -12.948], [-4.525, 3.857, -11.48], [-10.222, 0.668, -11.908], [-5.336, 0.661, -11.718], [-12.185, 4.017, -11.368], [-8.352, 4.702, -11.548], [-2.272, 7.171, -11.36], [-1.83, 3.447, -11.231], [-12.804, 0.685, -10.248], [-9.963, 2.916, -10.206], [-4.428, 5.858, -9.347], [-8.872, 6.618, -9.532], [-6.987, 1.886, -9.737], [-2.352, 1.247, -8.725], [-2.267, 4.218, -8.447], [-10.592, 4.66, -8.122], [-11.125, 0.894, -8.006], [-6.489, 4.348, -8.27], [-8.58, 3.428, -6.797], [-8.585, 0.779, -6.907], [-4.428, 3.294, -6.829], [-4.486, 0.621, -7.073], [-12.994, 3.811, -6.97], [-13.385, 1.16, -6.725], [-4.346, 7.088, -4.391], [-4.346, 4.424, -4.391], [-13.038, 7.088, -4.391], [-13.038, 4.424, -4.391], [-8.692, 7.088, -4.391], [-8.692, 4.424, -4.391], [-6.519, 3.544, -3.136], [-6.519, 0.879, -3.136], [-2.173, 3.544, -3.136], [-2.173, 0.879, -3.136], [-10.865, 3.544, -3.136], [-10.865, 0.879, -3.136], [-2.173, 7.088, -0.627], [-2.173, 4.424, -0.627], [-10.865, 7.088, -0.627], [-10.865, 4.424, -0.627], [-6.519, 7.088, -0.627], [-6.519, 4.424, -0.627], [-4.346, 3.544, 0.627], [-4.346, 0.879, 0.627], [-13.038, 3.544, 0.627], [-13.038, 0.879, 0.627], [-8.692, 3.544, 0.627], [-8.692, 0.879, 0.627], [-13.038, 7.088, 3.136], [-13.038, 4.424, 3.136], [-8.692, 7.088, 3.136], [-8.692, 4.424, 3.136], [-4.346, 7.088, 3.136], [-4.346, 4.424, 3.136], [-2.173, 3.544, 4.391], [-2.173, 0.879, 4.391], [-10.865, 3.544, 4.391], [-10.865, 0.879, 4.391], [-6.519, 3.544, 4.391], [-6.519, 0.879, 4.391], [-10.85, 7.136, 6.879], [-11.073, 4.47, 6.909], [-6.415, 6.886, 6.827], [-6.552, 4.264, 6.996], [-1.999, 6.931, 6.831], [-2.31, 4.341, 7.038], [-4.258, 0.991, 7.804], [-0.175, 3.451, 8.268], [-8.603, 0.878, 8.195], [-8.936, 3.583, 7.96], [-12.984, 0.8, 8.234], [-6.225, 2.274, 9.014], [-3.342, 5.02, 9.886], [-3.486, 2.198, 10.544], [-10.409, 0.406, 10.562], [-1.299, 0.047, 10.57], [-7.98, 3.78, 10.816], [-12.36, 3.735, 10.921], [-5.982, 0.236, 11.009], [-1.213, 2.42, 12.571], [-3.576, 6.771, 12.604], [-10.16, 3.078, 12.62], [-7.989, 6.077, 12.476], [-5.876, 2.612, 12.473], [-12.227, 5.879, 12.677], [-1.66, 4.944, 13.785], [-5.656, 5.09, 13.795], [-12.031, 1.374, 13.908], [-8.115, 1.488, 13.857], [-10.116, 5.176, 15.65], [-3.585, 1.695, 15.657], [-0.075, 3.476, 15.701], [-3.64, 5.211, 15.864], [-6.659, -0.05, 15.754], [-7.024, 3.49, 15.753], [-10.084, 1.621, 15.951], [-0.635, -0.06, 15.688], [-2.501, 7.03, 18.529], [-2.319, 3.486, 18.477], [-12.198, 5.293, 18.416], [-8.833, 6.972, 18.537], [-12.245, 1.675, 18.583], [-8.992, 3.439, 18.545], [-5.708, 5.239, 18.558], [-5.682, 1.752, 18.493], [-0.366, 6.946, 21.331], [-0.194, 3.466, 21.187], [-10.103, 5.155, 21.23], [-6.713, 7.034, 21.213], [-10.081, 1.612, 21.201], [-6.874, 3.526, 21.319], [-3.62, 5.344, 21.209], [-3.506, 1.818, 21.202]]}}], "notes_on_the_results": {"notes": ["in cells 1, 2 and 3 the two interfaces together are rich in the semiconductor's anions, as the search could choose among a face's endings and add atoms; a real contact with fewer to draw on could have another barrier", "in cell 1 none of the contact's atoms is clear of the semiconductor's, so the Fermi level is the reacted layer's, which needn't be a metal", "at electron barriers under 0.16 eV the Fermi level is inside r²SCAN's own conduction band, whose electrons may hold the barrier up", "in all of its cells the two crystals have mixed, so the interface isn't abrupt: the barrier there is that of the mixed layer found, and not of the contact's own crystal and face, and the interface energy includes the heat of that reaction, as far as this thin cell and short search let it go", "the search could add or remove atoms at the chemical potentials given, as if from a reservoir, and the interface energy includes what that gained; had the two crystals been their only source, with pure elements left over, the same cells would give −2.18 J/m², or less if those elements reacted in turn", "in cell 1 the thin contact has sheared, changed its structure or lost its order, as most atoms in its middle have left its crystal's sites, and the interface energy includes what that gained", "the learned potential has this contact's own cell up to 4% from r²SCAN's, so its choice of cells, and the strain energy that the interface energy rests on, are less sure", "the calculated gap is 0.2 to 0.4 eV narrower than the measured one"]}, "run_times": ["structure search with the learned potential PET-MAD, 3 runs (120 to 130 atoms): 832 to 931 s each on 16 vCPUs (AMD EPYC).", "r²SCAN relaxation in our DFT code, 3 runs (120 to 130 atoms): 717 to 1,765 s each on 16 vCPUs (AMD EPYC, Intel Xeon).", "r²SCAN single point in our DFT code (120 atoms): 1,377 s on 16 vCPUs (AMD EPYC).", "r²SCAN single point in our DFT code, 2 runs (120 to 130 atoms): 214 to 248 s each on 16 vCPUs (AMD EPYC)."]}